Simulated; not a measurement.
{"subject": "Diffusion of one Rh adatom at a B step (with a triangular microfacet), with Co in every second site of its edge, of Rh(111)", "series": ["Rh adatoms at a B step (with a triangular microfacet) of Rh(111), with a solute in its edge, in which the solute changes"], "substrate": "The cell has Co₂Rh₉₄ and one adatom, in 10.69 × 12.54 Å at 90°, and is 24.7 Å high. It was cut from the fcc crystal (a = 3.780 Å in PBEsol), with close-packed rows along x, and its lowest 48 atoms are held. The slab is the vicinal (3 3 2) face, whose straight steps have no kinks and lie only five or six rows apart. The added element's arrangement is a chosen model, and wasn't compared with others, such as mixed, clustered or misfitted ones. In PBEsol the slab's moments of over 0.3 μB are all parallel. The clean slab was relaxed in each semilocal method, also from one random shake, which found nothing lower by over 0.02 eV. No other reconstruction was tried, whatever the real face does.", "method": {"PBEsol": "Plane-wave PAW in the DFT code, with a cutoff of 420 eV (the middle of a smooth one), 3 × 3 k-points centred on Γ, Gaussian smearing of 0.15 eV extrapolated to zero, and a dipole correction. Spin is collinear, with a free moment. Each site and saddle is converged to 0.03 eV/Å on DFT's own forces, and each saddle's DFT curvature along its path is negative or nearly zero, unless a doubt says otherwise. Forces had an SCF tolerance of 1e-6 eV an atom, which is looser than the default. Each energy had the default, and the program's search for lower electronic states. In a magnetic slab that search keeps the order of the slab's moments.", "r²SCAN+rVV10": "Converged in the same way at its own lattice constant (+0.2%), with a cutoff of 510 eV. Its points began at PBEsol's, and it had no search of its own for other sites or paths.", "RPBE": "Converged in the same way at its own lattice constant (+1.9%), with a cutoff of 420 eV. Its points began at PBEsol's, and it had no search of its own for other sites or paths.", "search": "The learned potential PET-OMat-S v1.0.0 and then PET-MAD-S v1.6.0, corrected to this case's 36 PBEsol points, proposed the structures. From 26 unlike places it found 9 sites and traced 9 paths between sites, and 6 exchanges with one surface atom, of which DFT followed the lowest if it came within about 0.6 eV of the hops. Every energy here is DFT's, but which sites a saddle joins, and the stability of each point in other directions, rest on that corrected potential.", "left_out": "The energies have no zero-point or thermal part, and no spin–orbit coupling. The cell is neutral, and the surface has no defects but those named."}, "known_errors": ["Against 5 measured barriers along steps, r²SCAN+rVV10's median error is 35% (0.27 eV), and against 10 measured Ehrlich–Schwoebel barriers it is 0.15 eV (120% of their mean size), with 0.68 eV the worst. PBEsol's are 39% and 136%, and RPBE's 30% and 98%. Always guessing the median measured value would err by 18% and 0.05 eV (44%), so both miss our marks. It was noticed afterwards that one measured descent probably counts from a trap at the step's brink. Counted so, r²SCAN+rVV10's median error falls to 0.10 eV (85%), which still misses. Real steps have kinks, at which descent can be easier. On flat faces, mostly of metals, r²SCAN+rVV10's barriers have a median error of 26% against 87 measurements, which misses our mark of 20%.", "Against 26 measured adsorption energies of metal atoms, nearly all on metals, r²SCAN+rVV10's median error is 26% (0.53 eV; always guessing the measured median gives 15%), and it binds too strongly in 21. That misses our mark of 10%.", "A harder search from other starts, begun on another potential, was made for 7 random cases of this sort (1 slower one had not ended, and may do worse). It changed none of 27 barriers by over 0.03 eV, and 1 more had a value in only one of the searches. Rearranged structures are only met by chance, and it met one over 0.1 eV below the usual search's lowest in none of those cases.", "In 4 random cases at steps, one more layer with a finer k-mesh and more vacuum changed barriers by a mean of 0.02 eV (4% of their mean size) and at most 0.05 eV, and adsorption energies by a mean of 0.01 eV (1% or less of their mean size) and at most 0.01 eV. It changed one case's Ehrlich–Schwoebel barriers by more, from +0.09 to -0.06 eV by a hop, and from -0.07 to -0.16 by exchange. Wider terraces weren't tried. "], "meanings": "An adsorption energy is from the clean slab and the free atom, and is negative where the atom binds. The terrace's hop runs along the step, between the first and second rows behind the edge's own. A barrier for descending counts from the lowest site at the brink, or from the terrace's if the brink has none. An Ehrlich–Schwoebel barrier is the descent's saddle less that of the terrace's hop. In an exchange the adatom takes the place of an atom of the edge, and pushes it out to the step's foot. Exchange on the terrace and along the foot isn't covered, though on some (100) faces it is the terrace's easier move.", "energies_eV": {"barrier for hopping on the terrace": {"PBEsol": 0.202, "r²SCAN+rVV10": 0.194, "RPBE": 0.174}, "barrier for hopping along the step's foot": {"PBEsol": 0.625, "r²SCAN+rVV10": 0.607, "RPBE": 0.549}, "barrier for descending by a hop": {"PBEsol": 0.52, "r²SCAN+rVV10": 0.681, "RPBE": 0.47}, "Ehrlich–Schwoebel barrier, by a hop": {"PBEsol": 0.193, "r²SCAN+rVV10": 0.377, "RPBE": 0.164}, "barrier for descending by exchange": {"PBEsol": 0.168, "r²SCAN+rVV10": 0.035, "RPBE": 0.165}, "Ehrlich–Schwoebel barrier, by exchange": {"PBEsol": -0.159, "r²SCAN+rVV10": -0.269, "RPBE": -0.141}, "energy at the step's foot, from the terrace": {"PBEsol": -0.998, "r²SCAN+rVV10": -0.889, "RPBE": -0.758}, "adsorption energy at the step's foot": {"PBEsol": -5.971, "r²SCAN+rVV10": -5.161, "RPBE": -4.446}}, "agreement_between_methods": ["The barrier for hopping along the step's foot spans 0.076 eV among these 3 methods, or 13% of their mean size.", "The adsorption energy at the step's foot spans 1.525 eV among these 3 methods, or 29% of their mean size.", "Of descent by a hop and descent by exchange, descent by exchange is lower in PBEsol, r²SCAN+rVV10 and RPBE.", "They agree on the sign of each energy that more than one of them gives."], "rates_per_second": {"about": "At 25, 100, 250 and 400 °C, for crossing one copy of that saddle from the site that its barrier counts from, by transition-state theory with no tunnelling or recrossing. Every method takes PBEsol's prefactors, which treat the adatom alone, on a held slab, as a quantum harmonic oscillator. The prefactors haven't been checked against measurements, and an error of 0.1 eV in a barrier changes a rate 49-fold at 25 °C and 5.6-fold at 400 °C.", "hopping on the terrace": {"prefactor": "2.2e12, 2.2e12, 2.2e12, 2.2e12 (from vibrations of 2.8, 2.9 and 5.8 THz at the site, and 3.5 and 5.9 THz across the saddle)", "note": "The barrier is under 3 kT from 400 °C in RPBE. The motion is then no longer by separate hops, and the rate is only a scale.", "PBEsol": "8.6e8, 4.2e9, 2.5e10, 6.8e10", "r²SCAN+rVV10": "1.2e9, 5.3e9, 3.0e10, 7.8e10", "RPBE": "2.6e9, 9.9e9, 4.7e10, 1.1e11", "fastest_over_slowest": "3, 2.4, 1.9, 1.6"}, "hopping along the step's foot": {"prefactor": "1.3e12, 1.3e12, 1.3e12, 1.3e12 (from vibrations of 1.7, 3.4 and 5.6 THz at the site, and 4.9 and 5.2 THz across the saddle)", "PBEsol": "3.5e1, 4.7e3, 1.2e6, 2.7e7", "r²SCAN+rVV10": "7.1e1, 8.2e3, 1.8e6, 3.7e7", "RPBE": "6.8e2, 5.0e4, 6.7e6, 1.0e8", "fastest_over_slowest": "19, 11, 5.4, 3.7"}, "descending by a hop": {"prefactor": "1.8e12, 1.8e12, 1.8e12, 1.8e12 (from vibrations of 2.6, 3.0 and 5.8 THz at the site, and 4.5 and 5.5 THz across the saddle)", "PBEsol": "2.9e3, 1.7e5, 1.8e7, 2.3e8", "r²SCAN+rVV10": "5.5e0, 1.1e3, 4.9e5, 1.4e7", "RPBE": "2.0e4, 8.0e5, 5.3e7, 5.4e8", "fastest_over_slowest": "3.7e3, 7.1e2, 1.1e2, 38"}, "descending by exchange": {"prefactor": "2.2e12, 2.2e12, 2.2e12, 2.2e12 (assumed to be that for hopping on the terrace, so these rates may be tenfold off or more)", "note": "The barrier is under 3 kT from 25 °C in r²SCAN+rVV10, and from 400 °C in PBEsol and RPBE. The motion is then no longer by separate hops, and the rate is only a scale.", "PBEsol": "3.2e9, 1.2e10, 5.4e10, 1.2e11", "r²SCAN+rVV10": "5.7e11, 7.5e11, 1.0e12, 1.2e12", "RPBE": "3.6e9, 1.3e10, 5.7e10, 1.3e11", "fastest_over_slowest": "1.8e2, 63, 19, 9.9"}}, "sites_and_saddles_in_PBEsol": {"terrace site": {"nearest_neighbours_A": "2 Rh at 2.44, 1 Rh at 2.45", "distance_beyond_the_edge's_row_A": -3.75, "height_over_the_edge's_row_A": 1.91, "most_displaced_atom_of_the_slab": "Rh, by 0.10 Å", "adatom's_Bader_charge_e": 0.01, "adatom's_Hirshfeld_moment_muB_along_the_top_layer's": 0.22, "change_in_the_work_function_eV": -0.31, "atoms_around_the_adatom_A": "Rh 0.00 0.00 0.00; Rh -1.41 -0.47 -1.93; Rh 1.41 -0.48 -1.93; Rh -0.01 1.92 -1.52; Rh 0.00 -2.73 -2.34; Rh -2.67 1.84 -1.56; Rh 2.69 1.84 -1.56; Rh 0.00 0.68 -3.94"}, "saddle on the terrace": {"energy_over_the_terrace_site_eV": 0.202, "nearest_neighbours_A": "2 Rh at 2.38", "distance_beyond_the_edge's_row_A": -3.34, "height_over_the_edge's_row_A": 1.94, "most_displaced_atom_of_the_slab": "Rh, by 0.13 Å", "adatom's_Bader_charge_e": 0.0, "adatom's_Hirshfeld_moment_muB_along_the_top_layer's": 0.18, "change_in_the_work_function_eV": -0.3, "adatom's_rough_share_of_the_motion_along_the_path": 0.95, "atoms_around_the_adatom_A": "Rh 0.00 0.00 0.00; Rh -0.70 -0.92 -2.08; Rh 0.75 1.55 -1.65; Rh -1.91 1.40 -1.62; Rh 2.01 -0.83 -2.01; Co -0.64 3.62 -1.43; Rh -3.33 -0.85 -2.06; Rh 0.72 -3.13 -2.46; Rh 3.41 1.44 -1.68; Rh 0.72 0.28 -4.05"}, "site at the brink": {"energy_over_the_terrace_site_eV": -0.125, "nearest_neighbours_A": "1 Co at 2.28, 2 Rh at 2.47", "distance_beyond_the_edge's_row_A": -1.12, "height_over_the_edge's_row_A": 1.76, "most_displaced_atom_of_the_slab": "Co, by 0.19 Å", "adatom's_Bader_charge_e": -0.09, "adatom's_Hirshfeld_moment_muB_along_the_top_layer's": -0.85, "change_in_the_work_function_eV": -0.27, "atoms_around_the_adatom_A": "Rh 0.00 0.00 0.00; Co 0.00 1.57 -1.65; Rh 1.40 -0.83 -1.86; Rh -1.40 -0.83 -1.86; Rh 2.64 1.42 -1.51; Rh -2.64 1.42 -1.51; Rh 0.00 -3.06 -2.26; Rh 0.00 0.35 -3.84"}, "saddle of the descent by a hop": {"energy_over_the_terrace_site_eV": 0.395, "nearest_neighbours_A": "1 Co at 2.20, 1 Rh at 2.33", "distance_beyond_the_edge's_row_A": 0.82, "height_over_the_edge's_row_A": 1.3, "most_displaced_atom_of_the_slab": "Rh, by 0.26 Å", "adatom's_Bader_charge_e": -0.06, "adatom's_Hirshfeld_moment_muB_along_the_top_layer's": -0.72, "change_in_the_work_function_eV": -0.22, "adatom's_rough_share_of_the_motion_along_the_path": 0.95, "atoms_around_the_adatom_A": "Rh 0.00 0.00 0.00; Co -1.42 -0.63 -1.55; Rh 1.75 -0.58 -1.42; Rh 0.14 -2.70 -1.73; Rh 0.15 0.65 -3.19; Rh -2.54 -2.82 -1.77; Rh -3.90 -0.58 -1.43; Rh -2.53 0.69 -3.28"}, "saddle of the descent by exchange": {"energy_over_the_terrace_site_eV": 0.043, "nearest_neighbours_A": "1 Co at 2.25, 2 Rh at 2.48", "distance_beyond_the_edge's_row_A": -0.69, "height_over_the_edge's_row_A": 1.34, "most_displaced_atom_of_the_slab": "Co, by 1.01 Å, with its neighbours 1 Rh at 2.25, 2 Rh at 2.37 Å", "adatom's_Bader_charge_e": -0.12, "adatom's_Hirshfeld_moment_muB_along_the_top_layer's": 0.81, "change_in_the_work_function_eV": -0.13, "adatom's_rough_share_of_the_motion_along_the_path": 0.31, "atoms_around_the_adatom_A": "Rh 0.00 0.00 0.00; Co 0.00 1.88 -1.25; Rh -1.39 -1.36 -1.54; Rh 1.39 -1.36 -1.54; Rh -2.53 0.92 -1.17; Rh 2.53 0.92 -1.17; Rh 0.00 -0.13 -3.46; Rh -1.39 2.16 -3.14; Rh 1.39 2.16 -3.14; Rh 0.00 -3.57 -1.93"}, "site at the step's foot": {"energy_over_the_terrace_site_eV": -0.998, "nearest_neighbours_A": "1 Rh at 2.50, 1 Co at 2.50, 2 Rh at 2.58, 1 Rh at 2.67", "distance_beyond_the_edge's_row_A": 2.22, "height_over_the_edge's_row_A": -0.02, "most_displaced_atom_of_the_slab": "Rh, by 0.10 Å", "adatom's_Bader_charge_e": -0.07, "adatom's_Hirshfeld_moment_muB_along_the_top_layer's": -0.4, "change_in_the_work_function_eV": -0.07, "atoms_around_the_adatom_A": "Rh 0.00 0.00 0.00; Rh 0.09 -0.97 -2.30; Co -1.22 -2.14 -0.45; Rh 1.42 -2.12 -0.36; Rh -1.25 1.32 -1.84; Rh 1.44 1.31 -1.83; Rh -2.58 -0.94 -2.21; Rh 2.80 -0.94 -2.20; Rh 0.10 3.60 -1.47"}, "saddle along the step's foot": {"energy_over_the_terrace_site_eV": -0.373, "nearest_neighbours_A": "2 Rh at 2.38, 2 Rh at 2.71", "distance_beyond_the_edge's_row_A": 2.25, "height_over_the_edge's_row_A": -0.04, "most_displaced_atom_of_the_slab": "Rh, by 0.15 Å", "adatom's_Bader_charge_e": 0.01, "adatom's_Hirshfeld_moment_muB_along_the_top_layer's": 0.0, "change_in_the_work_function_eV": -0.1, "adatom's_rough_share_of_the_motion_along_the_path": 0.97, "atoms_around_the_adatom_A": "Rh 0.00 0.00 0.00; Rh 0.00 -2.36 -0.30; Rh 0.00 1.39 -1.94; Rh -1.34 -0.97 -2.14; Rh 1.34 -0.97 -2.14; Rh -2.67 1.31 -1.86; Rh 2.67 1.31 -1.86; Co -2.68 -2.27 -0.43; Co 2.68 -2.27 -0.43; Rh -1.35 3.58 -1.47; Rh 1.35 3.58 -1.47"}}, "clean_surface": {"work_function_eV": {"PBEsol": 5.05, "r²SCAN+rVV10": 4.97, "RPBE": 4.73}, "largest_Hirshfeld_moment_of_an_atom_muB": {"PBEsol": 1.9, "r²SCAN+rVV10": 2.27, "RPBE": 2.07}}, "free_atom": {"moment_muB": {"PBEsol": 3.0, "r²SCAN+rVV10": 3.0, "RPBE": 3.0}}, "run_times": ["r²SCAN+rVV10 relaxation of a bulk metal in the DFT code (1 atoms): 9 s on 8 vCPUs (AMD EPYC).", "r²SCAN+rVV10 relaxation of a clean slab (96 atoms): 5,049 s on 16 vCPUs (Intel Xeon).", "PBEsol relaxation of a bulk metal in the DFT code (1 atoms): 8 s on 8 vCPUs (AMD EPYC).", "PBEsol relaxation of a clean slab, 2 runs (96 atoms): 174 to 1,486 s each on 16 vCPUs (Intel Xeon).", "search for sites and paths on the learned potential PET-OMat-S v1.0.0 (97 atoms): 349 s on 8 vCPUs (AMD EPYC).", "PBEsol single points that steer the search in the DFT code, 8 runs (97 atoms): 471 to 2,215 s each on 16 vCPUs (AMD EPYC, Intel Xeon).", "search for sites and paths on the learned potential PET-MAD-S v1.6.0, corrected to the DFT points so far, 3 runs (97 atoms): 351 to 597 s each on 8 vCPUs (AMD EPYC, Intel Xeon).", "PBEsol points that settle a minimum, and its search for lower states, in the DFT code, 3 runs (97 atoms): 1,832 to 1,959 s each on 16 vCPUs (AMD EPYC, Intel Xeon).", "PBEsol points that settle a saddle, and its search for lower states, in the DFT code, 5 runs (97 atoms): 1,062 to 3,580 s each on 16 vCPUs (AMD EPYC, Intel Xeon).", "PBEsol single point of a clean slab, with the search for lower states, in the DFT code (96 atoms): 1,803 s on 16 vCPUs (Intel Xeon).", "PBEsol states of a free atom in the DFT code (1 atoms): 15 s on 8 vCPUs (AMD EPYC).", "PBEsol single points for the adatom's vibrations in the DFT code, 6 runs (97 atoms): 526 to 1,193 s each on 16 vCPUs (AMD EPYC).", "r²SCAN+rVV10 single point of a clean slab, with the search for lower states, in the DFT code (96 atoms): 1,429 s on 16 vCPUs (AMD EPYC).", "r²SCAN+rVV10 states of a free atom in the DFT code (1 atoms): 51 s on 8 vCPUs (AMD EPYC).", "r²SCAN+rVV10 points that settle a minimum, and its search for lower states, in the DFT code, 3 runs (97 atoms): 1,280 to 2,849 s each on 32 vCPUs (AMD EPYC, Intel Xeon).", "r²SCAN+rVV10 points that settle a saddle, and its search for lower states, in the DFT code, 5 runs (97 atoms): 1,115 to 3,693 s each on 32 vCPUs (AMD EPYC, Intel Xeon).", "RPBE relaxation of a bulk metal in the DFT code (1 atoms): 8 s on 8 vCPUs (AMD EPYC).", "RPBE relaxation of a clean slab, 2 runs (96 atoms): 194 to 588 s each on 16 vCPUs (AMD EPYC).", "RPBE single point of a clean slab, with the search for lower states, in the DFT code (96 atoms): 1,703 s on 16 vCPUs (Intel Xeon).", "RPBE states of a free atom in the DFT code (1 atoms): 13 s on 8 vCPUs (AMD EPYC).", "RPBE points that settle a minimum, and its search for lower states, in the DFT code, 3 runs (97 atoms): 892 to 1,556 s each on 16 vCPUs (AMD EPYC, Intel Xeon).", "RPBE points that settle a saddle, and its search for lower states, in the DFT code, 5 runs (97 atoms): 2,539 to 4,769 s each on 16 vCPUs (Intel Xeon)."]}